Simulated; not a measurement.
{"formula": "TmIn3", "space_group": "Pm-3m", "property": "relaxed structure and ground state", "method": {"name": "r²SCAN0", "program": "our DFT code", "in_general": "The crystal is relaxed with density functional theory in our DFT code, a plane-wave PAW code, using r²SCAN0, a hybrid of r²SCAN with a quarter of exact exchange, with spin. DFT starts from a learned potential's guess (PET-MAD or PET-OMat) where that lies near the starting structure, and from the starting structure too where the guess goes far. A few collinear magnetic orders are tried wherever a moment survives, and the relaxation keeps the starting symmetry unless such an order lowers it. All this is at 0 K, for perfectly ordered crystals, without zero-point energy, spin–orbit coupling, a Hubbard U or long-range dispersion forces. Here r²SCAN relaxes each crystal first and searches its magnetic orders. r²SCAN0 then relaxes it again on a coarser k-mesh, and its energy is corrected to the usual mesh by the change that r²SCAN shows between the two. In HSE06, where we tested it, that leaves an error of about 2 meV per atom in an insulator, and up to 20 in a metal. Where both functionals give a crystal no moments and a gap of over 0.15 eV, and r²SCAN shows that the coarser mesh displaces its structure, that is corrected in the same way.", "caveats": ["Holding 4f in the core can leave false steps in formation energy against La and Lu, which keep it in the valence. We haven't measured them in r²SCAN0. A frozen 4f shell overstates the lanthanides' contraction. In our r²SCAN tests against measured cells, insulators' volumes were typically 2% too large with Pr or Nd and 1 to 2% too small with Dy to Tm, against 0.5% too large with Y, La or Lu.", "Our PAW files hold the 4f electrons of Tm in the core, as those of a trivalent ion, so its 4f moments and levels are left out unless a method treats that shell by name."]}, "notes": ["Tm is calculated as trivalent, with its 4f electrons held in the core, so their moment and levels are left out. Its PAW file is pslibrary's, regenerated by Quantum ESPRESSO 7.5's atomic code with an added f projector that was set by agreement with VASP.", "Holding 4f in the core can leave false steps in formation energy against La and Lu, which keep it in the valence. We haven't measured them in r²SCAN0. A frozen 4f shell overstates the lanthanides' contraction. In our r²SCAN tests against measured cells, insulators' volumes were typically 2% too large with Pr or Nd and 1 to 2% too small with Dy to Tm, against 0.5% too large with Y, La or Lu.", "r²SCAN0 began from r²SCAN's result, and ran on a coarser k-mesh. Its energy is corrected to the usual mesh by the change that r²SCAN shows between the two, which in a metal leaves it uncertain by 5 to 20 meV per atom."], "values": {"volume_Å3_per_atom": 23.73, "density_g_per_cm3": 8.98, "formation_energy_eV_per_atom": -0.524, "band_gap_eV": 0.0, "magnetic_order_without_4f_moments": "none"}, "structure": {"cell": {"a": 4.562}, "sites": [["Tm", "1a", 0, 0, 0], ["In", "3c", 0, 0.5, 0.5]], "relaxed_in": "r²SCAN0", "starting_structure": "a measured one from the Crystallography Open Database", "before_relaxation": {"space_group": "Pm-3m", "cell": {"a": 4.549}, "sites": [["Tm", "1a", 0, 0, 0], ["In", "3c", 0, 0.5, 0.5]]}}, "measured": ["Measured at an unlisted temperature: a = 4.549 Å (Yatsenko et al., Journal of the Less-Common Metals 90, 95, 1983; COD 1539395). The relaxed volume is 0.9% larger."], "notes_on_the_results": {"notes": ["Relaxed TmIn₃: space group Pm-3m, 4 atoms in the primitive cell, 23.73 Å³ per atom, 8.98 g/cm³", "Neighbours: Tm has 12 In at 3.23 Å [cuboctahedron]. In has 4 Tm at 3.23 Å and 8 In at 3.23 Å [cuboctahedron].", "Formation energy: −0.524 eV per atom, from hcp Tm (space group P6_3/mmc, with weak ferromagnetic 5d moments in r²SCAN0) and tetragonal In (space group I4/mmm).", "Magnetism: no moments. Tm's 4f moment is left out, since its 4f electrons are held in the core. No lower state with moments came from a search in r²SCAN.", "r²SCAN had relaxed the crystal to 23.93 Å³ per atom.", "Band gap (r²SCAN0): none, so it is a metal."]}, "run_times": {"this_calculation": ["Our DFT code, r²SCAN single point, 10 runs: from 4 s (4 atoms, 5×5×5 k-mesh, spin-polarised) to 12 s (8 atoms, 250 k-points, spin-polarised, light settings) on 4 vCPUs (Intel Xeon), summing to 76 s.", "Our DFT code, r²SCAN relaxation (4 atoms, 500 k-points, 5 steps): 9 s on 4 vCPUs (Intel Xeon).", "Our DFT code, r²SCAN relaxation (4 atoms, 2,916 k-points, 4 steps): 4 s on 16 vCPUs (AMD EPYC).", "Our DFT code, r²SCAN0 relaxation (4 atoms, 256 k-points, 4 steps): 81 s on 16 vCPUs (Intel Xeon).", "Together these used 28 vCPU-minutes."]}}